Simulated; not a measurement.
{"formula": "RbBa2IrO4", "space_group": "I4/mmm", "property": "effective masses", "method": {"name": "r²SCAN without spin–orbit coupling or phonons, as the bare bands' conductivity masses, averaged over each edge's carriers at 300 K", "program": "The DFT code and BoltzTraP2 26.3.1"}, "notes": ["A carrier's mass is the harmonic mean over directions.", "The distance to the next band is the least at one k-point, among the states within 0.1 eV of the edge.", "The masses are averaged over magnetic domains.", "Spin–orbit coupling on its heavy atoms can change the masses markedly.", "The moments are held in their order, which a real crystal may have lost at 300 K. Another order, even of nearly the same energy, can halve or double a heavy mass.", "The remaining notes are on the crystal's structure and ground state.", "The magnetic orders were compared without spin–orbit coupling, which is strong on Ir, and can change which is lowest.", "r²SCAN can choose the wrong magnetic order, or give one to a crystal that really has none."], "caution": "Some of these results are doubtful; see the notes after them.", "values": {"electron_mass_mₑ": 6.1, "electron_masses_by_direction_mₑ": {"in the ab plane": 4.5, "along c": 21}, "electron_density_of_states_mass_mₑ": 9.1, "effective_density_of_conduction_states_at_300_K_per_cm3": 6.8e+20, "distance_to_the_next_conduction_band_of_its_spin_eV": 0.04, "hole_mass_mₑ": 5.7, "hole_masses_by_direction_mₑ": {"in the ab plane": 5.3, "along c": 6.7}, "hole_density_of_states_mass_mₑ": 4.3, "effective_density_of_valence_states_at_300_K_per_cm3": 2.3e+20, "distance_to_the_next_valence_band_of_its_spin_eV": 0.33}, "structure": {"cell": {"a": 6.422, "c": 7.168}, "sites": [["Rb", "2a", 0, 0, 0], ["Ba", "4d", 0, 0.5, 0.25], ["Ir", "2b", 0, 0, 0.5], ["O", "8h", 0.2844, 0.2844, 0]], "relaxed_in": "r²SCAN", "starting_structure": "a calculated one from the Alexandria database"}, "ground_state": {"method": "r²SCAN", "program": "dft", "energy_above_hull_meV_per_atom": 44, "magnetic_order": "antiferromagnetic"}, "notes_on_the_results": {"notes": ["The gap of these bands, 0.64 eV, is well under HSE06's, 1.90, so their edges may be other states than the real ones, or have other shapes.", "The magnetic cell is twice as large as the crystal's primitive cell. That folds the bands, so the next band can be the same one, brought from another wavevector.", "The remaining notes are on the crystal's structure and ground state.", "In its magnetic order, a distortion strains the crystal by up to 1.8% and shifts atoms by up to 0.03 Å, which is averaged out in the structure that is given.", "Without a U, the gap in r²SCAN of a compound with moments on an open d shell can be several times too narrow."], "on_the_method": {"known_error": "We have no test on magnets or on bands as narrow as its electrons' and holes', whose masses depend strongly on the functional, and whose real carriers often hop as small polarons."}}, "run_times": {"this_property": ["r²SCAN single point with band energies, 4 runs (16 atoms, 144 k-points, spin-polarised): from 22 s (bands at 42 k-points) to 1.7 min (bands at 320 k-points) on 16 vCPUs, summing to 3.3 min.", "BoltzTraP2, band interpolation and Boltzmann transport (16 atoms, 8 bands, 249 irreducible k-points): 6 s on 4 vCPUs (AMD EPYC).", "Together these used 53 vCPU-minutes."]}}